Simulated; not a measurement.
{"formula": "Ti5ZnAl2", "space_group": "I4/mmm", "property": "magnetic moments under pressure", "method": {"name": "r²SCAN, from cells of slightly less and more volume with the shape and atoms relaxed, at 0 K", "program": "dft", "known_error": "In our tests of r²SCAN on three strongly magnetic metals, the net moment's fall with pressure was within 12% of the measured one in two of them, but three times too small in YFe₂, and in 29 crystals whose d ln m/d ln V was 1 or more, another meta-GGA found no magnetic order in half, and typically differed by a factor of two in the rest."}, "caution": "The crystal's structure or ground state is in some doubt; see the notes after the results.", "values": {"log_moment_slope_with_log_volume": null, "hydrostatic_bulk_modulus_GPa": null}, "structure": {"cell": {"a": 4.005, "c": 16.051}, "sites": [["Ti", "2a", 0, 0, 0], ["Ti", "8g", 0, 0.5, 0.1263], ["Zn", "2b", 0, 0, 0.5], ["Al", "4e", 0, 0, 0.2493]], "relaxed_in": "r²SCAN", "starting_structure": "a calculated one from the Alexandria database"}, "ground_state": {"method": "r²SCAN", "program": "dft", "energy_above_hull_meV_per_atom": 53, "magnetic_order": "ferrimagnetic", "kind_of_order_is_decided_in_this_method": false}, "notes_on_the_results": {"notes": ["Under pressure the cell's shape doesn't follow smoothly, so the numbers that follow may be far off, and don't count as results. With 2% less and more volume (steps of 0.02 in ln V), and the shape and atoms relaxed, in the same magnetic order, the pressure changes by +2.44 and −1.41 GPa, which is a bulk modulus of 96.1 GPa. Each 1% of volume changes a by 0.24% and c by 0.51%. The moments are too weak for a slope, at 0.000 μB per atom. From the squeezed cell to the stretched one, the integral of the spin density's size is 0.000, 0.000 and 0.332 μB per atom.", "The remaining notes are on the crystal's structure and ground state.", "The magnetic order is undecided, since the lowest states are too close to rank with confidence. DFT often gives a metal weak moments that the real one lacks, so this one's may not be real."]}, "run_times": {"this_property": ["r²SCAN relaxation in a fixed cell, 10 runs (8 atoms, 675 k-points, spin-polarised, 3 steps): 15 to 29 s each on 16 vCPUs, summing to 3.7 min."]}}